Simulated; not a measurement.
{"formula": "La4AsS3", "space_group": "I4/mmm", "property": "Bader charges", "method": {"name": "r²SCAN+rVV10, with Bader's analysis of the density", "program": "our DFT code", "known_error": "In our tests on over 100 crystals, our DFT code's and VASP's mean charges of an element differed by 0.01 e in the median, and by about 0.3 e at most, in perchlorates, where our DFT code's match a calculation with all the electrons."}, "notes": ["A Bader charge is not an oxidation state: in a salt it's usually smaller, and in an alloy it also counts how the atoms share the space.", "Our own script averages the atoms' charges, and gives any maximum of the density on a bond between two like atoms of a non-metal or metalloid to those atoms.", "Electrons between the atoms, as in an electride, count as an atom's unless the density has a maximum there."], "structure": {"cell": {"a": 5.951, "c": 11.882}, "sites": [["La", "4c", 0, 0.5, 0], ["La", "4e", 0, 0, 0.2518], ["As", "2a", 0, 0, 0], ["S", "2b", 0, 0, 0.5], ["S", "4d", 0, 0.5, 0.25]], "relaxed_in": "r²SCAN+rVV10", "starting_structure": "a calculated one from the Alexandria database"}, "values": {"mean_charges_e": {"La": 1.6, "As": -1.81, "S": -1.54}, "mean_basin_volumes_Å3": {"La": 22.7, "As": 33.3, "S": 28.8}}, "ground_state": {"method": "r²SCAN+rVV10", "program": "our DFT code", "energy_above_hull_meV_per_atom": 3, "magnetic_order": "none"}, "run_times": {"this_property": ["Our DFT code, r²SCAN+rVV10 single point with Bader charges (8 atoms, 432 k-points): 17 s on 4 vCPUs (AMD EPYC)."]}}